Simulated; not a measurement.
{"material": "amorphous Hf₅₅La₃₉Zr₆ oxide", "family": "amorphous high-κ oxides", "design": {"base": "Hf", "second": "Zr", "second_percent": 6, "third": "La", "third_percent": 39, "fourth": null, "fourth_percent": 0, "nitrogen": 0}, "nominal_atomic_percent": {"Hf": 19.61, "La": 13.9, "O": 64.35, "Zr": 2.14}, "method": "One cell of this glass, which learned potentials quenched from the melt and DFT then relaxed. One cell's values scatter about the glass's. Springs kept the hot anions from pairing. So fast a quench leaves more disorder than a real glass has, and the composition may really crystallise or unmix. VASP then calculated the cells in r²SCAN+rVV10 at one k-point, without spin. A cell counts as relaxed if no force is over 0.15 eV/Å. A learned potential proposes how the ions follow a strain or a field, and directions in which it slides are pinned. That can leave one cell's modulus a fifth too high. The moduli are Voigt's averages, an upper bound. Neighbours are counted within 1.32 times the cation's usual distance to its three nearest anions, and their means are over the cations. The mean bond length averages each kind of bond's median. The formation energy is from the elements' crystals and molecules, whose runs had their own cutoff and k-meshes, with no correction. The electrons' responses are plain r²SCAN's. The spectrum is of independent electrons on a finer mesh, with the empty bands raised by HSE06's shift. Tauc's line is fitted where α is 30,000 to 200,000 per cm, and no gap is given where it ends well below the cells' lowest transitions. The index is at 633 nm, from ε∞ in a finite field, with that spectrum's dispersion.", "check_against_measurements": {"summary": "Against measurements on dense films and bulk glasses of oxides and oxynitrides, this method's mean error, and its root-mean-square error in a change, were: density 1% low and 5% (45 cases); Young's modulus 18% low and 21% (29 cases); index 1% high and 3% (34 cases); dielectric constant κ 3% low and 37% (76 cases); Tauc gap 13% low and 23% (31 cases, and 1 with no value). Over amorphous materials of all sorts, they were 1% high and 2% for 50 bond lengths, and 1% high and 13% for 53 coordination numbers. No formation energy or thermal conductivity was compared.", "properties": {"density": {"bar": "met", "least_change_taken_as_resolved": "12%"}, "Young's modulus": {"bar": "missed, with an error in a change of 21% (23% among films), against a bar of 11% and 64% for predicting no change", "least_change_taken_as_resolved": "26%"}, "refractive index": {"bar": "missed, with an error in a change of 4.1% among films, against a bar of 3.5% and 19% for predicting no change", "least_change_taken_as_resolved": "7%"}, "dielectric constant κ": {"bar": "missed, with an error in a change of 37% (45% among films), against a bar of 15% and 90% for predicting no change", "least_change_taken_as_resolved": "57%"}, "Tauc gap": {"bar": "missed, with an error in a change of 23%, against a bar of 9% and 39% for predicting no change", "least_change_taken_as_resolved": "26%"}, "mean bond length": {"bar": "missed, with an error in a change of 2.7% among films, against a bar of 2% and 22% for predicting no change", "least_change_taken_as_resolved": "4%"}, "mean coordination number": {"bar": "missed, with an error in a change of 13% (15% among films), against a bar of 10% and 69% for predicting no change", "least_change_taken_as_resolved": "17%"}}}, "known_limit": "In the comparison with measurements, five of nine films with much La or Zr had a calculated κ of 1.6 to 1.8 times the measured one, though two of LaLuO₃ had a third too little. So a rise in κ that comes from adding either may not be real.", "atoms_in_the_cell": {"Hf": 20, "La": 14, "O": 65, "Zr": 2}, "density_g_per_cm3": 8.017, "youngs_modulus_gpa": 103.376, "mean_coordination": 6.611, "mean_bond_length_angstrom": 2.264, "formation_energy_ev_per_atom": -3.749, "bulk_modulus_gpa": 96.538, "shear_modulus_gpa": 39.112, "failures": [], "structure_from_the_learned_potential": {"cubic_cell_side_angstrom": 11.227, "positions_angstrom": {"Hf": [[1.829, 10.239, 2.897], [9.874, 9.241, 0.276], [2.994, 2.76, 1.86], [7.033, 9.372, 2.656], [4.331, 9.361, 4.906], [9.583, 5.303, 7.279], [0.63, 3.458, 9.932], [3.65, 7.465, 2.285], [6.006, 2.753, 10.265], [6.078, 4.992, 8.185], [7.34, 10.875, 10.217], [9.57, 8.768, 7.849], [3.053, 0.947, 5.162], [1.724, 8.638, 11.052], [7.165, 7.109, 5.704], [1.023, 5.318, 2.031], [7.608, 10.356, 5.983], [8.912, 6.916, 2.339], [3.783, 6.044, 5.438], [3.111, 2.878, 7.721]], "La": [[6.537, 2.667, 5.721], [0.449, 7.652, 4.947], [7.592, 1.422, 1.969], [10.283, 0.364, 4.564], [4.709, 10.888, 8.084], [9.038, 1.72, 8.264], [4.198, 11.044, 0.434], [0.02, 1.172, 0.92], [9.3, 3.998, 3.874], [6.133, 5.085, 2.142], [9.048, 5.286, 10.608], [6.414, 7.576, 10.374], [1.096, 10.806, 8.41], [3.463, 5.344, 10.504]], "O": [[8.319, 1.116, 6.015], [9.548, 9.737, 5.939], [1.889, 5.593, 4.109], [4.967, 6.4, 9.007], [2.292, 0.783, 1.62], [3.25, 2.643, 3.922], [4.548, 6.127, 3.554], [8.462, 4.069, 6.164], [6.544, 10.656, 1.095], [3.719, 10.955, 3.68], [7.794, 5.903, 8.508], [9.758, 7.18, 0.489], [7.522, 8.646, 7.216], [4.613, 6.902, 0.643], [1.762, 7.096, 1.355], [7.755, 1.815, 10.628], [10.054, 3.943, 8.884], [0.181, 9.565, 3.794], [7.261, 11.211, 8.22], [2.637, 8.473, 3.938], [2.757, 9.942, 9.954], [1.042, 3.395, 2.696], [10.312, 6.754, 8.682], [9.14, 11.105, 0.278], [0.061, 9.109, 10.024], [10.652, 6.083, 3.134], [4.906, 2.533, 0.97], [5.404, 0.87, 9.988], [0.225, 5.413, 6.559], [9.723, 1.775, 2.607], [2.413, 7.057, 6.488], [7.255, 8.745, 4.606], [4.534, 3.692, 9.032], [5.689, 9.622, 10.006], [10.879, 2.936, 5.046], [2.802, 1.199, 8.703], [5.808, 5.299, 6.228], [5.102, 8.808, 3.02], [3.018, 9.281, 1.369], [2.013, 2.861, 0.016], [9.037, 8.977, 2.236], [7.062, 7.448, 1.577], [3.165, 4.306, 6.163], [0.368, 8.514, 7.285], [5.606, 10.65, 5.831], [3.05, 4.794, 1.608], [6.898, 3.079, 8.344], [3.018, 10.41, 6.291], [7.011, 3.182, 3.494], [8.437, 9.065, 9.957], [11.164, 1.591, 9.776], [1.313, 0.608, 4.132], [7.746, 6.158, 3.96], [8.486, 4.986, 1.653], [6.465, 4.694, 10.827], [9.18, 6.972, 6.197], [4.459, 1.802, 6.567], [5.045, 7.699, 5.812], [7.664, 11.068, 3.7], [0.046, 4.654, 0.245], [10.027, 10.736, 8.252], [0.485, 9.994, 1.139], [2.036, 7.064, 9.774], [1.863, 4.39, 8.693], [1.774, 2.099, 6.34]], "Zr": [[1.493, 3.643, 4.848], [1.1, 6.706, 7.998]]}}, "structure_relaxed_by_dft": {"cubic_cell_side_angstrom": 11.175, "positions_angstrom": {"Hf": [[1.956, 10.123, 2.914], [9.964, 9.084, 0.414], [3.071, 2.711, 1.863], [7.165, 9.236, 2.626], [4.692, 9.195, 4.615], [9.543, 5.319, 7.215], [0.644, 3.253, 9.796], [3.64, 7.234, 2.283], [5.794, 2.618, 10.09], [6.053, 5.026, 8.263], [7.841, 10.679, 9.811], [9.441, 8.598, 7.826], [3.099, 0.842, 5.24], [1.817, 8.662, 10.999], [7.061, 7.11, 5.759], [1.003, 5.249, 1.902], [7.512, 10.488, 5.945], [8.991, 6.749, 2.393], [3.749, 6.05, 5.396], [2.987, 2.958, 7.685]], "La": [[6.253, 2.793, 5.63], [0.533, 7.52, 4.955], [7.532, 1.324, 1.871], [10.277, 0.305, 4.487], [4.734, 10.66, 8.018], [8.849, 1.962, 8.005], [4.322, 10.996, 0.388], [0.109, 1.193, 1.059], [9.218, 3.842, 3.898], [6.128, 4.977, 1.978], [9.146, 5.367, 10.533], [6.348, 7.621, 10.352], [0.975, 10.688, 8.341], [3.376, 5.35, 10.446]], "O": [[8.17, 1.306, 5.823], [9.453, 9.9, 6.067], [2.041, 5.618, 4.056], [4.929, 6.48, 8.969], [2.467, 0.738, 1.627], [3.368, 2.589, 3.916], [4.7, 6.028, 3.574], [8.403, 4.06, 6.187], [6.429, 10.54, 1.344], [3.764, 10.798, 3.726], [7.784, 5.967, 8.463], [10.076, 7.052, 0.658], [7.381, 8.687, 7.218], [4.702, 6.768, 0.667], [1.812, 7.007, 1.264], [7.404, 1.464, 10.435], [10.035, 3.968, 8.741], [0.331, 9.454, 3.867], [7.101, 0.126, 7.937], [2.846, 8.338, 3.951], [2.775, 10.006, 9.845], [1.125, 3.338, 2.648], [10.299, 6.708, 8.668], [9.045, 10.858, 0.404], [0.121, 9.127, 10.028], [10.677, 5.844, 3.196], [4.99, 2.469, 0.945], [4.548, 1.155, 9.609], [0.19, 5.421, 6.432], [9.649, 1.764, 2.603], [2.378, 7.03, 6.502], [6.89, 8.815, 4.663], [4.42, 3.795, 8.934], [5.966, 9.83, 9.943], [10.872, 2.857, 4.993], [1.649, 1.841, 8.693], [5.817, 5.315, 6.255], [5.221, 8.565, 2.804], [3.128, 9.173, 1.35], [2.005, 2.836, 0.072], [9.169, 8.792, 2.41], [7.27, 7.37, 1.4], [3.169, 4.315, 6.162], [0.288, 8.51, 7.282], [5.45, 10.759, 5.713], [3.127, 4.784, 1.628], [6.777, 3.06, 8.234], [2.719, 10.602, 6.643], [6.899, 3.144, 3.422], [8.559, 8.689, 9.967], [10.555, 1.768, 10.19], [1.388, 0.581, 4.055], [7.78, 6.269, 4.011], [8.492, 4.885, 1.628], [6.406, 4.596, 10.598], [9.108, 7.082, 6.249], [4.359, 1.784, 6.713], [4.959, 7.677, 5.914], [7.809, 10.92, 3.69], [0.145, 4.645, 0.16], [9.555, 10.661, 8.57], [0.574, 9.894, 1.215], [2.134, 7.168, 9.684], [1.792, 4.594, 8.654], [1.829, 2.148, 6.172]], "Zr": [[1.548, 3.595, 4.751], [1.134, 6.621, 8.014]]}}, "run_times": ["melt and quench on the learned potential PET-MAD-S 1.6 (with VASP's single points, to correct its pressure), 6 runs (98 to 101 atoms): 5,364 to 8,869 s each on 4 vCPUs (AMD EPYC, Intel Xeon).", "r²SCAN+rVV10 relaxation in VASP, 6 runs (98 to 101 atoms): 555 to 10,649 s each on 16 vCPUs (AMD EPYC, Intel Xeon).", "r²SCAN response to a field in VASP, 4 runs (98 to 101 atoms): 1,913 to 5,750 s each on 16 vCPUs (AMD EPYC, Intel Xeon).", "r²SCAN+rVV10 force constants in VASP, 4 runs (98 to 101 atoms): 1,807 to 2,393 s each on 16 vCPUs (AMD EPYC, Intel Xeon).", "r²SCAN+rVV10 elastic constants in VASP, 6 runs (98 to 101 atoms): 1,647 to 3,402 s each on 16 vCPUs (AMD EPYC, Intel Xeon).", "HSE06 levels in VASP, 4 runs (98 to 101 atoms): 368 to 1,239 s each on 16 vCPUs (AMD EPYC, Intel Xeon).", "r²SCAN optical spectrum in VASP, 4 runs (98 to 101 atoms): 1,174 to 1,324 s each on 16 vCPUs (AMD EPYC, Intel Xeon)."]}